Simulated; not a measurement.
{"formula": "CaSc4Ag5", "space_group": "P4/mmm", "property": "relaxed structure and formation energy", "method": {"name": "r²SCAN", "program": "dft", "known_error": "On alloys and other crystals with few anions or none in our tests, it missed measured formation enthalpies by 0.05 eV per atom and volumes by 1.5% on average. Its competing phases and elements may have used any of our builds. Put on one zero, their energies agreed within 0.13 meV per atom in nine of ten, but about one magnetic run in fifty ended in another state."}, "notes": ["A learned potential took the relaxation's first steps, and DFT finished it. No distortion of lower symmetry was looked for, except any that an order of spins or orbitals brings, so the crystal may be unstable against one.", "The hull is built from a list of measured and predicted phases of these elements, in the same method. Most of those were relaxed by a learned potential and then loosely by DFT, which in a few left the potential's cell as it was.", "In our tests the cohesive energies of 22 transition metals missed by 0.4 eV per atom on average, and a compound carries its elements' errors in proportion.", "The states at the Fermi level are averaged over about 0.1 eV.", "A label such as Sc1 counts that element's sites, in the structure's order.", "The formation energy is relative to fcc Ca, hcp Sc (ferromagnetic in r²SCAN, unlike the real metal; the moments lower that metal by about 40 meV per Sc atom) and fcc Ag.", "Our list of phases has no other structure of this formula, so none was compared."], "structure": {"cell": {"a": 3.455, "c": 17.434}, "sites": [["Ca", "1a", 0, 0, 0], ["Sc", "2g", 0, 0, 0.2096], ["Sc", "2g", 0, 0, 0.4031], ["Ag", "1d", 0.5, 0.5, 0.5], ["Ag", "2h", 0.5, 0.5, 0.1203], ["Ag", "2h", 0.5, 0.5, 0.3063]], "relaxed_in": "r²SCAN", "before_relaxation": {"source": "a calculated one from the Alexandria database", "space_group": "P4/mmm", "cell": {"a": 3.46, "c": 17.668}, "sites": [["Ca", "1a", 0, 0, 0], ["Sc", "2g", 0, 0, 0.2089], ["Sc", "2g", 0, 0, 0.4034], ["Ag", "1d", 0.5, 0.5, 0.5], ["Ag", "2h", 0.5, 0.5, 0.1189], ["Ag", "2h", 0.5, 0.5, 0.306]]}}, "values": {"formation_energy_eV_per_atom": -0.263, "energy_above_hull_meV_per_atom": 11, "cohesive_energy_eV_per_atom": 3.52, "band_gap_eV": 0.0, "states_at_fermi_level_per_eV_per_atom": 0.67, "unenhanced_sommerfeld_coefficient_mJ_per_K2_per_mol_of_atoms": 1.58, "density_g_per_cm3": 6.06, "volume_Å3_per_atom": 20.82, "magnetic_order": "none", "dimensions_of_bonding": 3, "is_polar": false, "nearest_neighbours_Å": {"Sc–Ag": 2.9, "Ca–Ag": 3.22}, "neighbours": {"Ca": "8 Ag at 3.22 Å, 4 Ca at 3.46 Å and 2 Sc at 3.65 Å", "Sc1": "8 Ag (4 at 2.90 and 4 at 2.97 Å), 5 Sc (1 at 3.37 and 4 at 3.46 Å) and 1 Ca at 3.65 Å", "Sc2": "8 Ag at 2.97 Å and 6 Sc (1 at 3.37, 1 at 3.38 and 4 at 3.46 Å)", "Ag1": "8 Sc at 2.97 Å and 6 Ag (2 at 3.38 and 4 at 3.46 Å)", "Ag2": "4 Sc at 2.90 Å, 4 Ca at 3.22 Å and 5 Ag (1 at 3.24 and 4 at 3.46 Å)", "Ag3": "8 Sc at 2.97 Å and 6 Ag (1 at 3.24, 1 at 3.38 and 4 at 3.46 Å)"}, "lowest_mixture_of_other_formulas": [{"formula": "ScAg", "space_group": "Pm-3m", "share_of_atoms": 0.8, "formation_energy_eV_per_atom": -0.266, "structure_is_from": "the Materials Project"}, {"formula": "CaAg", "space_group": "Cmcm", "share_of_atoms": 0.2, "formation_energy_eV_per_atom": -0.306, "structure_is_from": "the Materials Project"}], "energy_above_that_mixture_meV_per_atom": 11}, "notes_on_the_results": {"notes": ["No lower state came from starting with parallel or opposed spins."]}, "run_times": {"relaxation_and_ground_state": ["The learned potential PET-MAD, first guess at the structure, which DFT may not use (10 atoms): 13 s on 4 vCPUs (AMD EPYC).", "r²SCAN single point, 10 runs (10 atoms): from 9 s (144 k-points, light settings) to 23 s (144 k-points, spin-polarised, light settings) on 4 vCPUs (AMD EPYC), summing to 2.9 min.", "r²SCAN single point, 2 runs (20 atoms, 81 k-points, spin-polarised, light settings): 11 to 15 s each on 16 vCPUs (AMD EPYC).", "r²SCAN relaxation (10 atoms, 256 k-points, 4 steps): 10 s on 16 vCPUs (AMD EPYC).", "r²SCAN single point with band energies (10 atoms, 256 k-points, bands at 130 k-points): 14 s on 16 vCPUs (AMD EPYC).", "Together these used 26 vCPU-minutes."]}}